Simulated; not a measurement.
{"formula": "LaCu2GaSn", "space_group": "P4/nmm", "property": "optical response and colour of a metal", "method": {"name": "r²SCAN", "program": "dft", "known_error": "In our tests on 21 metals, its reflectance near 633 nm missed the measured one by 4 percentage points in the median, but by 19 to 28 in copper, TiN and AuAl₂, and in an earlier test by 38 in VN."}, "notes": ["The spectrum is that of independent particles, without local fields or spin–orbit coupling. The free electrons' damping isn't calculated, but taken as 0.1 eV. The transitions between bands are smeared by 0.1 eV, and their lifetimes, which would smooth peaks and dips, are left out.", "A reflectance is a flat surface's at normal incidence, and the colour is that of its mirror reflection in daylight. They and ε are means over polarisations. The film is free-standing and has that mean ε, and the sunlight is AM1.5G. The sphere is far smaller than the wavelength, and a value for a range is a mean over photon energy.", "r²SCAN puts the filled d bands of Cu too high, so any transitions from them begin too low, in a true metal by some tenths of an eV. r²SCAN misplaces the f levels of La, so the transitions from or to them are unreliable.", "The lowest plasmon is taken as the first energy at which ε₁ rises through zero with an ε₂ under 2, or under 5 if that zero is sharp. The strongest peak of energy loss can lie far higher. Over 8 eV ε₁ often grazes zero, so the plasmon can be many eV wide, and another zero could have counted. Its energy hasn't been tested against measurement."], "values": {"unscreened_plasma_energy_of_free_electrons_eV": 4.92, "least_unscreened_plasma_energy_over_polarisations_eV": 4.29, "polarisation_of_plasmon_and_onset": "across c", "lowest_plasmon_eV": 13.26, "interband_onset_eV": null, "reflectance_percent": {"450 nm": 44, "550 nm": 46, "633 nm": 50, "650 nm": 50}, "permittivity_at_633_nm": {"ε1": -1.6, "ε2": 14}, "interband_ε2": {"0.5 eV": 62, "0.75 eV": 30, "1 eV": 23, "1.25 eV": 18, "1.5 eV": 15, "2 eV": 13, "3 eV": 11, "5 eV": 8.4}, "plasmonic_quality_−ε1/ε2_at_633_nm": 0.11, "colour_CIELAB": {"L*": 74, "a*": 0, "b*": 2, "C*": 2}, "sunlight_absorbed_by_an_opaque_piece_percent": 42, "daylight_through_a_10_nm_film_percent": 32, "width_of_hyperbolic_range_eV": 0.0, "absorption_of_a_small_sphere_in_water_um2_per_um3": {"400 to 700 nm": 19, "700 to 1350 nm": 7.5}, "mean_interband_ε2_from_800_to_2500_nm": 26}, "structure": {"origin_choice": 2, "cell": {"a": 4.386, "c": 10.32}, "sites": [["La", "2c", 0.25, 0.25, 0.2575], ["Cu", "2a", 0.75, 0.25, 0], ["Cu", "2c", 0.25, 0.25, 0.614], ["Ga", "2b", 0.75, 0.25, 0.5], ["Sn", "2c", 0.25, 0.25, 0.8638]], "relaxed_in": "r²SCAN", "starting_structure": "a calculated one from the Open Quantum Materials Database"}, "ground_state": {"method": "r²SCAN", "program": "dft", "energy_above_hull_meV_per_atom": 0, "magnetic_order": "none"}, "notes_on_the_results": {"notes": ["The free electrons' plasma energy is 4.92 eV (5.2 across c and 4.3 along c). The plasmon is given for light polarised across c, where the crystal conducts best. That polarisation's ε₁ first rises through zero at 2.22 eV, but with an ε₂ of 15 that is too damped to count as a plasmon. The lowest zero that is sharp, or has little loss, is the plasmon at 13.26 eV.", "For light polarised across c, the ε₂ of the transitions between bands is already over 1 at 0.3 eV, the lowest energy that is looked at, so no onset is given. A clear window, in which it stays under 1 just above the plasmon, is looked for only where the plasmon lies under 5 eV.", "At 633 nm, depending on the polarisation, it reflects 52% across c and 46% along c, a contrast of 6 points.", "The absorption of a small sphere of it in water has no strong, clear peak between 0.5 and 5 eV, but rises to 61 μm² per μm³ by 5 eV. The sphere's plasmon needs ε₁ near −3.5 and a small ε₂.", "From 2.39 eV to 3.44 eV, ε₁ is negative for one polarisation and positive for another, and that is the widest of several such stretches. But to count as hyperbolic it has to be larger in size than ε₂ in both, and no such range is 0.05 eV wide. Within that stretch it comes nearest at 2.64 eV, where ε is −1.9 + 13i across c and 1.5 + 9.9i along c."]}, "run_times": {"this_property": ["r²SCAN single point with independent-particle optics (10 atoms, 294 k-points, 147-point k-mesh for the optics, 160 bands, k·p interpolation between the k-points): 88 s on 4 vCPUs (AMD EPYC)."]}}